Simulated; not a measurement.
{"material": "amorphous In₁₆Ge₆Te₆₁Se₁₇", "family": "selector and phase-change alloys", "design": {"base": "Te", "second": "Ge", "second_percent": 6, "third": "Se", "third_percent": 17, "fourth": "In", "fourth_percent": 16}, "nominal_atomic_percent": {"Ge": 6.0, "In": 16.0, "Se": 17.0, "Te": 61.0}, "method": "One cell of this glass, which learned potentials quenched from the melt and DFT then relaxed. One cell's values scatter about the glass's. The melts were cooled under a load, which was chosen to bring six trial glasses near their measured densities. So fast a quench leaves more disorder than a real glass has, and the composition may really crystallise or unmix. VASP then calculated the cells in r²SCAN+rVV10 at one k-point, without spin. A cell counts as relaxed if no force is over 0.15 eV/Å. A learned potential proposes how the ions follow a strain or a field, and directions in which it slides are pinned. That can leave one cell's modulus a fifth too high. The moduli are Voigt's averages, an upper bound. Neighbours are counted within 0.4 Å of the sum of their covalent radii but not across four-membered rings, and their means are over the atoms. The mean bond length averages each kind of bond's median. The formation energy is from the elements' crystals and molecules, whose runs had their own cutoff and k-meshes, with no correction. The electrons' responses are plain r²SCAN's. The spectrum is of independent electrons on a finer mesh, with the empty bands raised by HSE06's shift. Tauc's line is fitted where α is 100,000 to 400,000 per cm. The index is at 1550 nm, from that spectrum alone. The index leaves out the defects' absorption, below the Tauc gap or under 0.25 eV in r²SCAN. A nearly gapless cell's index can be a fifth from the others'.", "check_against_measurements": {"summary": "Against measurements on chalcogenide films and glasses, this method's mean error, and its root-mean-square error in a change, were: density 3% low and 4% (32 cases, and 1 with no value); Young's modulus 14% low and 20% (32 cases); index 7% high and 11% (18 cases); dielectric constant κ 4% high and 24% (8 cases, and 2 with no value); Tauc gap 22% low and 29% (27 cases). Over amorphous materials of all sorts, they were 1% high and 2% for 50 bond lengths, and 1% high and 13% for 53 coordination numbers. Between like materials the Tauc gap did no better than predicting no change. There were too few cases to judge dielectric constant κ. No formation energy or thermal conductivity was compared.", "properties": {"density": {"bar": "met", "least_change_taken_as_resolved": "10%"}, "Young's modulus": {"bar": "missed, with an error in a change of 20%, against a bar of 13% and 44% for predicting no change", "least_change_taken_as_resolved": "22%"}, "refractive index": {"bar": "missed, with an error in a change of 11%, against a bar of 3.5% and 22% for predicting no change", "least_change_taken_as_resolved": "13%"}, "mean bond length": {"bar": "missed, with an error in a change of 2.7% among films, against a bar of 2% and 22% for predicting no change", "least_change_taken_as_resolved": "4%"}, "mean coordination number": {"bar": "missed, with an error in a change of 13% (15% among films), against a bar of 10% and 69% for predicting no change", "least_change_taken_as_resolved": "17%"}}, "failed": {"Tauc gap, between like materials": "an error in a change of 29%, against a bar of 9% and 24% for predicting no change"}}, "atoms_in_the_cell": {"Ge": 6, "In": 16, "Se": 17, "Te": 61}, "density_g_per_cm3": 5.57, "youngs_modulus_gpa": 26.171, "mean_coordination": 2.86, "mean_bond_length_angstrom": 2.772, "formation_energy_ev_per_atom": -0.134, "bulk_modulus_gpa": 19.379, "shear_modulus_gpa": 10.264, "failures": [], "structure_from_the_learned_potential": {"cubic_cell_side_angstrom": 14.907, "positions_angstrom": {"Ge": [[7.128, 8.248, 8.942], [11.264, 8.527, 5.839], [5.665, 12.412, 3.211], [14.302, 8.203, 3.038], [8.038, 8.903, 11.765], [6.764, 2.752, 2.701]], "In": [[4.326, 6.598, 5.755], [1.104, 6.489, 11.66], [6.175, 5.432, 1.025], [1.324, 11.517, 3.121], [14.45, 9.055, 14.138], [0.961, 5.147, 4.926], [9.196, 3.245, 14.199], [4.415, 3.136, 5.572], [9.735, 6.96, 0.231], [3.045, 4.352, 8.932], [13.317, 4.831, 14.178], [0.192, 14.784, 2.759], [7.046, 0.105, 14.732], [7.292, 0.028, 10.94], [4.007, 10.685, 6.106], [4.715, 11.026, 10.455]], "Se": [[1.592, 9.014, 2.636], [12.814, 8.856, 1.28], [4.827, 8.775, 8.756], [1.856, 10.168, 13.65], [14.453, 5.855, 2.871], [7.742, 6.767, 10.727], [6.095, 1.446, 4.546], [5.237, 2.944, 0.909], [14.841, 8.504, 10.484], [7.888, 5.539, 13.906], [2.567, 2.252, 7.191], [3.466, 4.928, 3.886], [8.369, 10.157, 9.752], [7.189, 1.853, 12.824], [3.384, 12.588, 4.355], [7.344, 4.98, 3.288], [1.23, 13.119, 0.893]], "Te": [[9.925, 9.297, 13.547], [3.821, 6.668, 10.945], [4.784, 14.067, 1.198], [1.996, 2.628, 0.389], [9.674, 13.432, 10.772], [8.319, 12.591, 14.001], [12.746, 10.87, 8.528], [10.019, 2.529, 9.7], [1.613, 10.047, 7.372], [8.624, 3.286, 6.446], [4.262, 2.543, 10.828], [6.745, 1.202, 8.473], [14.245, 12.866, 4.527], [11.812, 5.716, 11.96], [0.394, 2.247, 5.268], [12.591, 8.729, 11.951], [10.677, 14.815, 8.564], [8.86, 13.915, 5.132], [0.672, 6.422, 14.406], [4.171, 5.015, 13.15], [8.023, 7.274, 6.658], [13.784, 6.747, 8.422], [13.441, 2.154, 3.007], [11.055, 12.3, 6.648], [1.788, 12.677, 8.288], [1.769, 2.38, 12.014], [11.241, 2.787, 12.202], [1.759, 11.227, 11.256], [13.667, 9.307, 5.327], [14.255, 2.133, 14.392], [5.31, 11.653, 14.399], [9.253, 10.166, 6.186], [10.887, 13.821, 13.708], [11.306, 0.41, 4.679], [13.903, 14.177, 11.124], [10.666, 10.805, 2.247], [10.455, 3.049, 4.424], [5.539, 10.058, 1.811], [1.875, 6.655, 7.14], [8.813, 1.486, 1.564], [4.985, 13.587, 11.783], [12.938, 5.089, 6.265], [14.077, 13.727, 8.334], [5.61, 9.301, 12.66], [11.952, 13.377, 1.465], [10.635, 6.665, 4.153], [5.653, 8.828, 4.836], [8.75, 12.814, 2.535], [4.546, 14.647, 7.699], [5.73, 12.119, 7.878], [13.932, 12.613, 14.532], [8.859, 8.294, 2.66], [5.581, 4.832, 7.558], [13.355, 2.618, 7.38], [11.201, 4.744, 1.108], [11.371, 8.231, 8.513], [9.558, 5.304, 8.071], [4.12, 7.033, 0.265], [2.461, 1.509, 2.932], [0.319, 4.13, 10.283], [1.707, 14.12, 11.675]]}}, "structure_relaxed_by_dft": {"cubic_cell_side_angstrom": 15.035, "positions_angstrom": {"Ge": [[7.164, 8.3, 9.069], [11.397, 8.665, 5.759], [5.783, 12.568, 3.249], [14.459, 8.317, 2.985], [8.064, 8.911, 11.953], [6.838, 2.721, 2.803]], "In": [[4.347, 6.654, 5.793], [1.092, 6.671, 11.687], [6.219, 5.411, 1.052], [1.404, 11.693, 3.102], [14.57, 9.409, 14.26], [0.918, 5.283, 4.996], [9.255, 3.187, 14.329], [4.385, 3.127, 5.574], [9.746, 6.966, 0.266], [2.978, 4.471, 9.033], [13.433, 5.112, 14.394], [0.061, 14.897, 2.691], [7.149, 0.046, 14.884], [7.406, 0.013, 11.124], [4.084, 10.822, 6.155], [5.013, 11.067, 10.585]], "Se": [[1.58, 9.201, 2.444], [12.854, 8.763, 1.24], [4.855, 8.811, 8.905], [2.045, 10.261, 13.653], [14.665, 5.98, 2.835], [7.838, 6.806, 10.83], [6.134, 1.42, 4.647], [5.351, 2.877, 0.947], [14.896, 8.709, 10.528], [7.936, 5.497, 14.052], [2.374, 2.247, 7.096], [3.443, 4.962, 3.938], [8.291, 10.258, 9.971], [7.208, 1.85, 12.999], [3.475, 12.736, 4.386], [7.417, 4.962, 3.325], [1.284, 13.281, 0.845]], "Te": [[9.998, 9.292, 13.694], [3.876, 6.598, 11.086], [4.851, 14.183, 1.201], [2.339, 2.898, 0.668], [9.765, 13.548, 10.9], [8.376, 12.618, 14.134], [12.904, 11.017, 8.521], [10.122, 2.563, 9.869], [1.674, 10.2, 7.449], [8.727, 3.393, 6.557], [3.997, 2.329, 10.745], [6.599, 1.497, 8.852], [14.296, 12.905, 4.416], [11.962, 5.791, 12.086], [0.468, 2.297, 5.237], [12.683, 8.838, 12.058], [10.689, 15.012, 8.683], [9.111, 14.11, 4.955], [0.666, 6.721, 14.461], [3.99, 4.903, 13.34], [8.11, 7.324, 6.783], [13.917, 6.938, 8.519], [13.388, 2.056, 2.314], [11.115, 12.454, 6.774], [1.795, 12.923, 8.188], [1.36, 2.309, 11.873], [11.365, 2.829, 12.365], [1.97, 11.298, 11.307], [13.864, 9.384, 5.307], [14.668, 2.417, 14.769], [5.357, 11.776, 14.529], [9.363, 10.255, 6.391], [11.019, 13.745, 13.822], [11.434, 0.591, 5.301], [14.03, 13.858, 11.291], [10.791, 10.657, 2.171], [10.54, 3.079, 4.496], [5.559, 10.212, 1.86], [1.902, 6.859, 7.18], [8.89, 1.444, 1.644], [5.086, 13.657, 11.867], [13.12, 5.22, 6.32], [14.231, 13.874, 8.441], [5.667, 9.321, 12.92], [12.005, 13.214, 1.453], [10.724, 6.681, 4.176], [5.727, 8.895, 4.941], [8.959, 12.843, 2.399], [4.668, 14.775, 7.859], [5.908, 12.279, 7.896], [14.155, 12.512, 14.685], [8.855, 8.235, 2.723], [5.524, 4.799, 7.605], [13.488, 2.708, 7.345], [11.289, 4.778, 1.144], [11.468, 8.441, 8.421], [9.651, 5.366, 8.235], [4.063, 6.902, 0.291], [2.464, 1.384, 3.015], [0.166, 4.368, 10.241], [1.701, 14.158, 11.721]]}}, "run_times": ["melt and quench on a learned NEP in LAMMPS, and an anneal on PET-MAD-S 1.6, 6 runs (100 atoms): 941 to 1,552 s each on 4 vCPUs (AMD EPYC).", "r²SCAN+rVV10 relaxation in VASP, 6 runs (100 atoms): 1,034 to 1,555 s each on 16 vCPUs (AMD EPYC, Intel Xeon).", "r²SCAN response to a field in VASP, with no result, 2 runs: 3,955 to 8,017 s each on 16 vCPUs (AMD EPYC).", "r²SCAN+rVV10 elastic constants in VASP, 6 runs (100 atoms): 1,070 to 1,684 s each on 16 vCPUs (AMD EPYC).", "HSE06 levels in VASP, 4 runs (100 atoms): 196 to 306 s each on 16 vCPUs (AMD EPYC).", "r²SCAN optical spectrum in VASP, 4 runs (100 atoms): 528 to 743 s each on 16 vCPUs (AMD EPYC, Intel Xeon).", "r²SCAN response to a field in VASP, 2 runs (100 atoms): 1,692 to 1,936 s each on 16 vCPUs (Intel Xeon).", "r²SCAN+rVV10 force constants in VASP, 2 runs (100 atoms): 699 to 826 s each on 16 vCPUs (AMD EPYC)."]}